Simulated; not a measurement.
{"series": "on hydroxylated monoclinic HfO₂(-111), with 2.3 terminal OH and 2.3 bridging OH per nm²: a precursor of Hf binds at O–H and loses Cl as HCl", "what_changes": "the rest of the precursor", "about": "These values are gathered from the members' own records, and the series may have further members that aren't given here. A pair of members is compared in the methods that have both. The methods disagree on it if two put it in opposite orders, each by more than any stated margin, and it's otherwise too close to tell if one is within that margin. Signs are counted likewise. A percentage is null where the mean size is within the margin. Agreement between methods doesn't show that they're right.", "quantities": [{"quantity": "the largest rise on the whole way from the reactants to the products, any desorption included, in eV", "methods_and_checks": ["Plane-wave PAW DFT on slabs in the DFT code, with no zero-point terms. A learned potential proposed the structures, r²SCAN+rVV10 converged them, and any other method is a single point on those. This sort of step missed our check against measurements. Against 4 measured apparent activation energies, of silanes with silica's OH and of water with Al–CH₃, with zero-point terms added, r²SCAN+rVV10 was off by 0.27 eV on average (31% of their mean size), and too low in 2. On the same structures the error was 0.26 eV (30%) in HSE06-D3(BJ), 0.28 eV (33%) in rev-vdW-DF2, 0.48 eV (56%) in RPBE. Of 5 differences over 0.3 eV between those cases, r²SCAN+rVV10 had the right sign in 3, and was off by 0.45 eV (55%) on average. One reference was measured in supercritical CO₂, and one is our slope through two measured rates. No barrier of a metal precursor, or on a nitride, was checked. As a rough test of energies, one molecule's ligand exchanges in r²SCAN+rVV10 released this share of a whole cycle's measured heat, which includes the film's condensation: 72% for Al₂O₃. RPBE has no dispersion term, so can put a state that dispersion binds, as it does a large adsorbed molecule, far too high. The methods' agreement is therefore also counted without it."], "members": [{"member": "HfCl₄", "note": "Its own record lists a doubt.", "r²SCAN+rVV10": 1.27, "HSE06-D3(BJ)": 1.27, "rev-vdW-DF2": 1.06, "ωB97M-V": 1.23}, {"member": "HfCp₂Cl₂", "note": "No saddle was found. Its own record lists a doubt. Its path starts with one bond already parted, for which no saddle was located.", "r²SCAN+rVV10": 1.7, "HSE06-D3(BJ)": 1.77, "rev-vdW-DF2": 1.49, "RPBE": 0.78, "ωB97M-V": 1.76}], "agreement": {"margin": 0.03, "all methods but RPBE": {"on_each_member's_sign": {"agree": 2, "disagree": 0}, "on_each_pair's_order": {"agree": 1, "disagree": 0}}, "all methods": {"on_each_member's_sign": {"agree": 2, "disagree": 0}, "on_each_pair's_order": {"agree": 1, "disagree": 0}}, "HSE06-D3(BJ) against r²SCAN+rVV10": {"on_each_member's_sign": {"agree": 2, "disagree": 0}, "on_each_pair's_order": {"agree": 1, "disagree": 0}, "mean_difference": 0.035, "mean_absolute_difference_as_percent_of_the_mean_size": 2.4, "mean_absolute_difference_in_changes_between_members_as_percent_of_their_mean_size": 16.3}, "rev-vdW-DF2 against r²SCAN+rVV10": {"on_each_member's_sign": {"agree": 2, "disagree": 0}, "on_each_pair's_order": {"agree": 1, "disagree": 0}, "mean_difference": -0.21, "mean_absolute_difference_as_percent_of_the_mean_size": 14.1, "mean_absolute_difference_in_changes_between_members_as_percent_of_their_mean_size": 0.0}, "ωB97M-V against r²SCAN+rVV10": {"on_each_member's_sign": {"agree": 2, "disagree": 0}, "on_each_pair's_order": {"agree": 1, "disagree": 0}, "mean_difference": 0.01, "mean_absolute_difference_as_percent_of_the_mean_size": 3.4, "mean_absolute_difference_in_changes_between_members_as_percent_of_their_mean_size": 23.3}}}, {"quantity": "the reaction energy, in eV", "methods_and_checks": ["Plane-wave PAW DFT on slabs in the DFT code, with no zero-point terms. A learned potential proposed the structures, r²SCAN+rVV10 converged them, and any other method is a single point on those. This sort of step missed our check against measurements. Against 4 measured apparent activation energies, of silanes with silica's OH and of water with Al–CH₃, with zero-point terms added, r²SCAN+rVV10 was off by 0.27 eV on average (31% of their mean size), and too low in 2. On the same structures the error was 0.26 eV (30%) in HSE06-D3(BJ), 0.28 eV (33%) in rev-vdW-DF2, 0.48 eV (56%) in RPBE. Of 5 differences over 0.3 eV between those cases, r²SCAN+rVV10 had the right sign in 3, and was off by 0.45 eV (55%) on average. One reference was measured in supercritical CO₂, and one is our slope through two measured rates. No barrier of a metal precursor, or on a nitride, was checked. As a rough test of energies, one molecule's ligand exchanges in r²SCAN+rVV10 released this share of a whole cycle's measured heat, which includes the film's condensation: 72% for Al₂O₃. RPBE has no dispersion term, so can put a state that dispersion binds, as it does a large adsorbed molecule, far too high. The methods' agreement is therefore also counted without it."], "members": [{"member": "HfCl₄", "note": "Its own record lists a doubt.", "r²SCAN+rVV10": -1.85, "HSE06-D3(BJ)": -2.05, "rev-vdW-DF2": -1.46, "RPBE": -0.15, "ωB97M-V": -2.02}, {"member": "HfCp₂Cl₂", "note": "Its own record lists a doubt.", "r²SCAN+rVV10": -0.72, "HSE06-D3(BJ)": -1.01, "rev-vdW-DF2": -0.56, "RPBE": 0.55, "ωB97M-V": -0.8}], "agreement": {"margin": 0.03, "all methods but RPBE": {"on_each_member's_sign": {"agree": 2, "disagree": 0}, "on_each_pair's_order": {"agree": 1, "disagree": 0}}, "all methods": {"on_each_member's_sign": {"agree": 1, "disagree": 1}, "on_each_pair's_order": {"agree": 1, "disagree": 0}}, "HSE06-D3(BJ) against r²SCAN+rVV10": {"on_each_member's_sign": {"agree": 2, "disagree": 0}, "on_each_pair's_order": {"agree": 1, "disagree": 0}, "mean_difference": -0.245, "mean_absolute_difference_as_percent_of_the_mean_size": 19.1, "mean_absolute_difference_in_changes_between_members_as_percent_of_their_mean_size": 8.0}, "rev-vdW-DF2 against r²SCAN+rVV10": {"on_each_member's_sign": {"agree": 2, "disagree": 0}, "on_each_pair's_order": {"agree": 1, "disagree": 0}, "mean_difference": 0.275, "mean_absolute_difference_as_percent_of_the_mean_size": 21.4, "mean_absolute_difference_in_changes_between_members_as_percent_of_their_mean_size": 20.4}, "ωB97M-V against r²SCAN+rVV10": {"on_each_member's_sign": {"agree": 2, "disagree": 0}, "on_each_pair's_order": {"agree": 1, "disagree": 0}, "mean_difference": -0.125, "mean_absolute_difference_as_percent_of_the_mean_size": 9.7, "mean_absolute_difference_in_changes_between_members_as_percent_of_their_mean_size": 8.0}, "RPBE against r²SCAN+rVV10": {"on_each_member's_sign": {"agree": 1, "disagree": 1}, "on_each_pair's_order": {"agree": 1, "disagree": 0}, "mean_difference": 1.49, "mean_absolute_difference_as_percent_of_the_mean_size": 115.6, "mean_absolute_difference_in_changes_between_members_as_percent_of_their_mean_size": 38.1}}}]}